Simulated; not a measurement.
{"property": "how strain changes a hop's barrier", "host": "rutile GeO2", "formula": "GeO2", "defect": "an interstitial Br", "symbol": "Br_i", "method": "Plane-wave PAW DFT, in a supercell of 144 sites with one k-point away from Γ, Gaussian smearing of 0.01 eV and no symmetry, at 0 K and without vibrations, dispersion or spin–orbit coupling. The starts are the lowest form and the highest saddle of the lowest path for long-range travel that a search with elastic bands had found in r²SCAN, without strain and with an older build. r²SCAN relaxed the atoms to 0.005 eV/Å without strain, and to 0.01 at each strain of the series. The saddle, to twice those forces, came from a minimum-mode search that tested its curvature and order once but not its ends, and was mostly followed by relaxations across that mode and our own Newton steps along it. HSE06 and PBEsol each moved the atoms again, without strain. Each method has its own lattice and elastic constants, and its cutoff's middle is 570 eV in r²SCAN, 510 eV in HSE06 and 510 eV in PBEsol. Each relaxed cell was searched for lower electronic states. A strained one starts from the unstrained structure and magnetic order, so another form may come lower under strain. Dipoles come from the stress less the perfect supercell's, averaged over the defect's own symmetry. Charged formation energies have Kumagai and Oba's correction, with r²SCAN's static permittivity and its slope in the strain. Their dipoles take the band edge's own slope, in place of the program's estimated offset. A barrier is a plain difference of energies.", "known_error": "This kind missed its check against measurements. The main methods missed five measured migration volumes, all small, by 93% of their mean size on average. Only one was in a host with a gap, germanium, where r²SCAN has the right sign but over twice the size. No saddle's anisotropy was checked. A migration volume can depend on the supercell's size, mostly in oxides and Ge. In r²SCAN a larger supercell changed 13 of 77 migration volumes by over 10% and 0.5 Å³, with a median of 19% among those. Ten of them were among the 32 in oxides, and two among the five in Ge.", "definitions": "Strain and stress are positive in tension. The conventional cell's a lies along x and its b in the plane of x and y, and tensors are listed as xx, yy, zz, yz, xz and xy. The elastic dipole is minus the formation energy's slope in the strain, with the atoms' chemical potentials fixed. The relaxation volume is that energy's slope in the pressure, where 1 Å³ is 6.24 meV/GPa. It's the crystal's change of volume at a fixed number of sites. An atom's listed neighbours are only its nearest, and may leave out bonds that are over about a tenth longer. A charged defect's values depend on where its electrons go, and have the Fermi level tied to the valence band's top unless they name the conduction band. Where a strain splits either edge, dipoles and slopes take its mean. The barrier is the saddle's energy over the lowest form's, which needn't lie beside it, and leaves out the defect's formation. The migration dipole is the saddle's less the mean over the lowest form's orientations, and a positive migration volume means that pressure raises the barrier. Under biaxial strain the crystal is a film on the named plane with a free face, and under uniaxial stress a bar along the named direction with free sides, both by linear elasticity. Slopes are for the printed orientation under each equivalent plane or direction. The series takes at each sign the one that lowers the energy most, as if the defect could turn, and does so for the form and the saddle separately, so it gives the easiest copy of this hop, which needn't be enough for long-range travel. The barrier's slopes hold only while a strain splits the lowest form's orientations by less than kT.", "notes": ["In its lowest form the added Br has taken a site of O, and the lattice nearby has made room for the O that it ousted.", "Another saddle on the path lay within 0.15 eV of this one, and could become the highest under strain.", "This charge needn't be the stable one at a given Fermi level.", "The series changes the barrier by more than the margin at which the search met another form. No such rival was strained, so at the larger strains this needn't be the barrier to travel.", "At a biaxial strain of -2% in r²SCAN, the saddle may have changed its form, as an atom moved 0.33 Å.", "At a biaxial strain of -1% in r²SCAN, the saddle may have changed its form, as an atom moved 0.28 Å and its energy is 21 meV lower than the stresses account for."], "host_crystal": {"space_group": "P4_2/mnm", "a_b_c_Å": {"r²SCAN": [4.412, 4.412, 2.87], "HSE06": [4.408, 4.408, 2.861], "PBEsol": [4.428, 4.428, 2.884]}, "volume_per_atom_Å3": {"r²SCAN": 9.31, "HSE06": 9.27, "PBEsol": 9.42}, "bulk_modulus_GPa": {"r²SCAN": 241, "HSE06": 244, "PBEsol": 220}, "elastic_constants_in_r²SCAN_GPa": {"C11": 324, "C12": 181, "C13": 177, "C33": 581, "C44": 157, "C66": 259}, "band_gap_eV": {"r²SCAN": 2.5, "HSE06": 3.85, "PBEsol": 1.58}, "gap_under_pressure_meV_per_GPa": {"r²SCAN": 51.4, "HSE06": 52.8, "PBEsol": 51.4}}, "lowest_form": {"charge": -1, "net_spin_μB": 0, "structure_in_r²SCAN": {"point_group_within_0.1_Å": "1", "in_words": "One Br has 3 Ge at 2.26 to 2.37 Å and 5 O at 2.46 to 2.70 Å, and lies 0.30 Å from a site of O, which in the perfect crystal has 3 neighbours at a mean 1.89 Å. One O lies between the sites, with 2 Ge at 1.72 to 1.76 Å. One O lies between the sites, with 2 Ge at 1.74 to 1.76 Å. A site of O, which in the perfect crystal has 3 neighbours at a mean 1.89 Å, is empty, with 1 Ge at 1.32 Å and 2 Ge at 1.94 to 1.98 Å from its middle. The host's other largest moves are Ge by 0.64 Å, O by 0.54 Å, O by 0.36 Å and O by 0.31 Å.", "nearest_atoms_Å": ["O 1.44 -0.06 -0.65", "O -0.01 1.18 0.61", "Br -2.08 -1.76 0.03", "Ge -0.14 -0.42 -0.07", "Ge 1.62 1.48 -1.49", "Ge 1.45 1.57 1.51", "O 3.31 0.40 -1.56", "O 0.30 3.15 1.56", "Ge -3.03 -3.07 -1.55", "Ge -3.05 -3.08 1.60", "O 0.05 -1.74 -1.52", "O -1.77 0.05 1.66", "O -1.39 0.25 -1.46", "O -3.81 -3.83 0.02", "O -4.34 -1.63 1.50"]}, "Bader_charges_and_volumes_in_r²SCAN": "Br -0.36 e and 17.2 Å³; O -1.29 e and 9.3 Å³; O -1.27 e and 9.6 Å³; the perfect host's Ge +2.61 e and 5.9 Å³; the perfect host's O -1.31 e and 11.0 Å³", "elastic_dipole_eV": {"r²SCAN": [39.8, 33.2, 48.1, 5.5, -10.0, 15.3], "HSE06": [39.5, 32.9, 48.0, 5.7, -10.1, 15.3], "PBEsol": [35.3, 29.5, 42.1, 4.6, -8.6, 13.9]}, "relaxation_volume_Å3": {"r²SCAN": 25.5, "HSE06": 24.9, "PBEsol": 24.6}, "relaxation_volume_with_the_Fermi_level_at_the_conduction_band_Å3": {"r²SCAN": 17.2, "HSE06": 16.5, "PBEsol": 16.4}}, "saddle": {"charge": -1, "net_spin_μB": 0, "structure_in_r²SCAN": {"point_group_within_0.1_Å": "1", "in_words": "One Br lies between the sites, with 1 Ge at 2.24 Å, 4 O at 2.31 to 2.42 Å, 2 Ge at 2.40 to 2.52 Å and 2 O at 2.67 to 2.68 Å. One O has 2 Ge at 1.79 to 1.92 Å, and lies 0.81 Å from a site of O, which in the perfect crystal has 3 neighbours at a mean 1.89 Å. The host's other largest moves are O by 0.78 Å, O by 0.46 Å and O by 0.35 Å.", "nearest_atoms_Å": ["O 0.98 0.46 0.41", "Br -0.98 -0.46 -0.41", "Ge 1.26 -0.73 1.70", "Ge 1.30 -0.62 -1.15", "Ge -1.14 1.67 0.29", "O -0.12 -2.45 -1.22", "O -2.49 1.00 -1.54", "O -2.71 -1.96 0.36", "Ge -3.34 -0.72 -1.24", "O -2.03 0.66 1.77", "O 0.34 0.17 -2.65"]}, "Bader_charges_and_volumes_in_r²SCAN": "Br -0.33 e and 15.7 Å³; O -1.25 e and 9.7 Å³", "elastic_dipole_eV": {"r²SCAN": [40.7, 39.4, 36.4, -2.4, 5.0, 2.0], "HSE06": [40.7, 39.2, 35.7, -2.7, 4.7, 1.2], "PBEsol": [36.4, 35.8, 33.3, -2.3, 3.8, 0.7]}, "relaxation_volume_Å3": {"r²SCAN": 26.3, "HSE06": 25.8, "PBEsol": 25.9}, "relaxation_volume_with_the_Fermi_level_at_the_conduction_band_Å3": {"r²SCAN": 18.1, "HSE06": 17.4, "PBEsol": 17.7}}, "hop": {"largest_moves_between_its_ends": "O by (0.0, 0.6, 0.5) Å", "barrier_eV": {"r²SCAN": 1.08, "HSE06": 1.02, "PBEsol": 0.8}, "migration_dipole_eV": {"r²SCAN": [4.3, 3.0, -11.6, -2.4, 5.0, 2.0], "HSE06": [4.5, 3.0, -12.3, -2.7, 4.7, 1.2], "PBEsol": [4.0, 3.4, -8.8, -2.3, 3.8, 0.7]}, "migration_volume_Å3": {"r²SCAN": 0.8, "HSE06": 0.9, "PBEsol": 1.4}, "slopes_of_the_barrier": {"meV_per_%_of_biaxial_strain": {"(0 0 1)": {"r²SCAN": -144, "HSE06": -150, "PBEsol": -129}}, "meV_per_%_of_strain_under_uniaxial_stress": {"[1 0 0]": {"r²SCAN": -48, "HSE06": -52, "PBEsol": -37}, "[0 1 0]": {"r²SCAN": -29, "HSE06": -30, "PBEsol": -27}}}, "classical_rates_with_an_assumed_prefactor_of_1e13_per_s": {"at_400_°C": {"log10_of_hops_per_s": {"r²SCAN": 4.9, "HSE06": 5.3, "PBEsol": 7.0}, "factor_at_1_GPa_of_pressure": {"r²SCAN": 0.91, "HSE06": 0.9, "PBEsol": 0.86}, "range_of_the_methods_in_decades": 2.1}}}, "agreement_of_the_methods": "Each of the defect's volumes and slopes has 3 methods. Of the 8 that aren't close to zero, they agree on every sign, and their range is a median 8% of the largest size.", "series_in_r²SCAN": {"hydrostatic_pressure": {"volume_change_%": [-1.5, 0.0, 1.5], "pressure_GPa": [3.79, 0.0, -3.44], "lowest_form": {"mean_distance_from_Br_to_its_3_nearest_Ge_Å": [2.284, 2.297, 2.31]}, "saddle": {"mean_distance_from_Br_to_its_2_nearest_Ge_Å": [2.308, 2.323, 2.352]}, "barrier_eV": [1.075, 1.076, 1.055]}, "biaxial_strain_on_(0 0 1)": {"strain_%": [-2.0, -1.0, 0.0, 1.0, 2.0], "stress_GPa": [-8.91, -4.21, 0.0, 3.72, 6.98], "volume_change_per_unit_strain": 1.39, "lowest_form": {"mean_distance_from_Br_to_its_3_nearest_Ge_Å": [2.276, 2.286, 2.297, 2.309, 2.324]}, "saddle": {"mean_distance_from_Br_to_its_2_nearest_Ge_Å": [2.316, 2.317, 2.323, 2.378, 2.391]}, "barrier_eV": [1.072, 1.114, 1.076, 0.907, 0.659]}, "uniaxial_stress_along_[1 0 0]_unless_another_is_named": {"strain_%": [-1.0, 0.0, 1.0], "stress_GPa": [-2.09, 0.0, 2.06], "volume_change_per_unit_strain": 0.37, "lowest_form": {"direction": ["[0 1 0]", null, "[1 0 0]"], "mean_distance_from_Br_to_its_3_nearest_Ge_Å": [2.298, 2.297, 2.305]}, "saddle": {"direction": ["[0 1 0]", null, "[1 0 0]"], "mean_distance_from_Br_to_its_2_nearest_Ge_Å": [2.316, 2.323, 2.343]}, "barrier_eV": [1.149, 1.076, 1.078]}}, "run_times": ["r²SCAN relaxation and search for lower states of the perfect supercell, in the DFT code (144 atoms): 155 s on 8 vCPUs (Intel Xeon).", "r²SCAN relaxation and search for lower states, in the DFT code (145 atoms): 164 s on 8 vCPUs (AMD EPYC 9755).", "r²SCAN relaxations and searches for lower states under strain of the perfect supercell, in the DFT code, 4 runs (144 atoms): 183 to 333 s each on 8 vCPUs (AMD EPYC).", "r²SCAN relaxations and searches for lower states under strain, in the DFT code (145 atoms): 1,382 s on 8 vCPUs (AMD EPYC 9755).", "r²SCAN saddle search and search for lower states, in the DFT code (145 atoms): 800 s on 8 vCPUs (AMD EPYC 9755).", "r²SCAN saddle searches and searches for lower states under strain, in the DFT code (145 atoms): 5,127 s on 8 vCPUs (AMD EPYC 9755).", "HSE06 relaxation and search for lower states of the perfect supercell, in the DFT code (144 atoms): 21 s on one H200.", "HSE06 relaxation and search for lower states, in the DFT code (145 atoms): 25 s on one H100.", "HSE06 saddle search and search for lower states, in the DFT code (145 atoms): 30 s on one H100.", "PBEsol relaxation and search for lower states of the perfect supercell, in the DFT code (144 atoms): 51 s on 8 vCPUs (AMD EPYC).", "PBEsol relaxation and search for lower states, in the DFT code (145 atoms): 116 s on 8 vCPUs (AMD EPYC 9755).", "PBEsol saddle search and search for lower states, in the DFT code (145 atoms): 127 s on 8 vCPUs (AMD EPYC 9755)."]}